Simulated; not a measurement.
{"formula": "Sn3Bi2", "space_group": "Immm", "property": "orbital make-up of the electronic states", "method": {"name": "r²SCAN+rVV10, with Löwdin's projections of the states", "program": "our DFT code", "known_error": "In our tests on 61 crystals, our DFT code and VASP agreed within 0.05 eV on a centre and 1 point on a share nine times in ten, but another choice of orbitals often changes a share by 10 to 60% of itself, and typically moves a centre by 0.1 eV, or by 0.3 for an early metal's d and 0.7 for a metal's p."}, "notes": ["Our DFT code projects the states on free atoms' orbitals, made orthogonal by Löwdin's method, and our own script averages over energy, so counts and shares are approximate.", "A shell's centre is the mean energy of the middle 80% of its filled states, over all its element's atoms, and its marks are the means around their 10% and 90% points. Its count includes its share of the bonds, so a formally empty shell has one too.", "Energies are from the Fermi level, and states are counted down to −17 eV. A shell may have gaps between its marks, so its centre is a mean and needn't be a level. Weight in a distant band can pull a mark far out, and the centre too.", "Densities of states are of both spins, and are converged to about 5%, except beside narrow peaks and in dips. Those at the Fermi level are averaged over about 0.1 eV, so beside a steep edge they take in its tail.", "The rest of the states lies in shells that aren't named, such as most elements' outer s, or in no orbital, as between the atoms.", "These states are calculated without spin–orbit coupling, which would split Bi 6p and Sn 5p."], "caution": "The crystal's structure or ground state is in some doubt; see the notes after the results.", "structure": {"cell": {"a": 4.103, "b": 8.358, "c": 8.597}, "sites": [["Sn", "2a", 0, 0, 0], ["Sn", "4h", 0, 0.219, 0.5], ["Bi", "4j", 0.5, 0, 0.2897]], "relaxed_in": "r²SCAN+rVV10", "starting_structure": "a calculated one from the Alexandria database"}, "values": {"filled_shells": {"Sn 5s": {"electrons_per_atom": 1.7, "centre_eV": -6.65, "lower_mark_eV": -9.7, "upper_mark_eV": -2.0}, "Sn 5p": {"electrons_per_atom": 2.3, "centre_eV": -3.15, "lower_mark_eV": null, "upper_mark_eV": -0.6}, "Bi 6s": {"electrons_per_atom": 1.8, "centre_eV": -10.74, "lower_mark_eV": -12.2, "upper_mark_eV": -5.2}, "Bi 6p": {"electrons_per_atom": 3.1, "centre_eV": -2.74, "lower_mark_eV": -7.3, "upper_mark_eV": -0.5}}, "states_at_the_fermi_level_per_eV_per_atom": 0.49, "mean_states_per_eV_per_atom_in_ranges_from_the_fermi_level": {"−1.5 to 0 eV": 0.58, "−0.3 to 0 eV": 0.57, "0 to 0.3 eV": 0.46, "0 to 1.5 eV": 0.5}, "shares_at_the_fermi_level_percent": {"Bi 6p": 45, "Sn 5p": 38, "Sn 5s": 12, "Bi 6s": 3, "the rest": 3}, "states_at_the_fermi_level_per_eV_per_atom_of_its_element": {"Sn 5s": 0.096, "Sn 5p": 0.31, "Bi 6s": 0.033, "Bi 6p": 0.56}}, "ground_state": {"method": "r²SCAN+rVV10", "program": "our DFT code", "energy_above_hull_meV_per_atom": 144, "magnetic_order": "none"}, "notes_on_the_results": {"notes": ["Part of Sn 5p lies far down, among the s bands, which pull its lower mark down to −9.5 eV, so that isn't given as a value.", "Within 1.5 eV of the Fermi level the density of states, per eV and atom and averaged over about 0.1 eV, is highest (0.64) at −1.15 eV. Within 1.5 eV of the Fermi level it is lowest (0.44) at +0.25 eV.", "The remaining notes are on the crystal's structure and ground state.", "The crystal's relaxation moved far from the starting structure.", "The crystal's relaxation began in space group C2/m with 5 atoms in the primitive cell, and ended within 0.03 Å of the higher symmetry of space group Immm."]}, "run_times": {"this_property": ["Our DFT code, r²SCAN+rVV10 single point with density of states (5 atoms, 10×10×10 k-mesh, 18×18×18 k-mesh for the density of states): 45 s on 16 vCPUs (Intel Xeon)."]}}